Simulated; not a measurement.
{"series": "Short-range repulsion between Hg and another atom", "what_changes": "the other atom's element", "about": "These values are gathered from the members' own records, and the series may have further members that aren't given here. A pair of members is compared in the methods that have both. The methods disagree on it if two put it in opposite orders, each by more than any stated margin, and it's otherwise too close to tell if one is within that margin. Signs are counted likewise. A percentage is null where the mean size is within the margin. Agreement between methods doesn't show that they're right.", "quantities": [{"quantity": "the closest approach at 10 eV, in Å", "methods_and_checks": [{"for": ["H", "He", "Li", "Be", "B", "C", "N", "O", "F", "Ne", "Na", "Mg", "Al", "Si", "P", "S", "Cl", "Ar", "K", "Ca", "Sc", "Ti", "V", "Cr", "Mn", "Fe", "Co", "Ni", "Cu", "Zn", "Ga", "Ge", "As", "Se", "Br", "Kr", "Rb", "Sr", "Y", "Zr", "Nb", "Mo", "Ru", "Rh", "Pd", "Ag", "Cd", "In", "Sn", "Sb", "Te", "I", "Xe", "Cs", "Ba", "La", "Lu", "Hf", "Ta", "W", "Re", "Os", "Ir", "Pt", "Au", "Hg", "Tl", "Pb", "Bi"], "about": "All-electron calculations in PySCF, spin-unrestricted, with scalar relativity (spin-free X2C), Gaussian nuclei, density fitting and no spin–orbit coupling. The basis is Dyall's uncontracted all-electron triple-zeta one, to which we added even-tempered diffuse functions, and d and f functions in its gaps. It has no counterpoise correction. Of the functionals, r²SCAN is the main one, and only ωB97M-V has a term for dispersion. At each distance r²SCAN searched the spins and the numbers of filled σ, π, δ and φ orbitals, in the like double-zeta basis, with real orbitals and the symmetry C2v. It moved one electron at a time, tried the neighbouring distances' configurations and orbitals, and tried opposite spins on the two atoms. The other methods ranked up to twelve of its configurations within 2 eV of its lowest, in that basis. Its own lowest few and each of theirs were then run in the triple-zeta basis, where each method gives its lowest. They all start from r²SCAN's orbitals, so they can miss a state that it puts higher or lacks, as where Hartree–Fock would part the two spins further, or slide into another of the same symmetry. No solution's stability was tested, so one may be a saddle point, and too high. For each free atom, up to eight within 2 eV were run in every method. A d-block atom was also run from every high-spin filling of its s and d orbitals, and of their hybrids. Under about 100 eV, Hartree–Fock then made a like search of its own for the pair, and gives the lower of its two results. MP2 and CCSD(T) weren't run on that search's states. The turning point of a head-on collision with that energy in the centre-of-mass frame, by interpolating each method's energies. MP2 and CCSD(T) freeze the inner shells of heavy pairs. Hartree–Fock has no correlation, so it's also tallied apart. Pairs of noble gases missed our check against 26 curves of 14 pairs, which were fitted to the scattering of fast beams between 1954 and 1974, and mostly come from one review (Leonas, Sov. Phys. Usp. 15, 266 (1973)). At the middles of those curves, from 0.4 to 78 eV, r²SCAN's closest approach is off by a mean 5.4% (the mark was 5%, the signed mean is +3.7% and the worst 13%), CCSD(T)'s by 5.4% and the ZBL formula's by 9.7%. In its changes between pairs, of a mean 0.61 Å, r²SCAN is off by 21% (the mark was a third), with the right sign in 219 of the 222 over 0.1 Å. Other pairs are unchecked."}, {"for": ["Tc"], "about": "All-electron calculations in PySCF, spin-unrestricted, with scalar relativity (spin-free X2C), Gaussian nuclei, density fitting and no spin–orbit coupling. The basis is Dyall's uncontracted all-electron triple-zeta one, to which we added even-tempered diffuse functions, and d and f functions in its gaps. It has no counterpoise correction. Of the functionals, r²SCAN is the main one, and only ωB97M-V has a term for dispersion. At each distance r²SCAN searched the spins and the numbers of filled σ, π, δ and φ orbitals, in the like double-zeta basis, with real orbitals and the symmetry C2v. It moved one electron at a time, tried the neighbouring distances' configurations and orbitals, and tried opposite spins on the two atoms. The other methods ranked up to twelve of its configurations within 2 eV of its lowest, in that basis. Its own lowest few and each of theirs were then run in the triple-zeta basis, where each method gives its lowest. They all start from r²SCAN's orbitals, so they can miss a state that it puts higher or lacks, as where Hartree–Fock would part the two spins further, or slide into another of the same symmetry. No solution's stability was tested, so one may be a saddle point, and too high. For each free atom, up to eight within 2 eV were run in every method. A d-block atom was also run from every high-spin filling of its s and d orbitals, and of their hybrids. Under about 100 eV, Hartree–Fock then made a like search of its own for the pair, and gives the lower of its two results. MP2 and CCSD(T) weren't run on that search's states. Since r²SCAN doesn't keep Tc's d⁵s², every method, with MP2 and CCSD(T), was also run under about 15 eV from the free atoms' Hartree–Fock orbitals, with Tc in that state and any spins opposed, and gives its lowest result. The turning point of a head-on collision with that energy in the centre-of-mass frame, by interpolating each method's energies. MP2 and CCSD(T) freeze the inner shells of heavy pairs. Hartree–Fock has no correlation, so it's also tallied apart. Pairs of noble gases missed our check against 26 curves of 14 pairs, which were fitted to the scattering of fast beams between 1954 and 1974, and mostly come from one review (Leonas, Sov. Phys. Usp. 15, 266 (1973)). At the middles of those curves, from 0.4 to 78 eV, r²SCAN's closest approach is off by a mean 5.4% (the mark was 5%, the signed mean is +3.7% and the worst 13%), CCSD(T)'s by 5.4% and the ZBL formula's by 9.7%. In its changes between pairs, of a mean 0.61 Å, r²SCAN is off by 21% (the mark was a third), with the right sign in 219 of the 222 over 0.1 Å. Other pairs are unchecked."}], "members": [{"member": "H", "r²SCAN": 0.986, "LDA": 0.982, "PBE0": 0.99, "ωB97M-V": 0.988, "Hartree–Fock": 1.0, "MP2": 0.989, "CCSD(T)": 0.989}, {"member": "He", "r²SCAN": 1.246, "LDA": 1.225, "PBE0": 1.246, "ωB97M-V": 1.246, "Hartree–Fock": 1.26, "MP2": 1.247, "CCSD(T)": 1.248}, {"member": "Li", "r²SCAN": 1.357, "LDA": 1.339, "PBE0": 1.361, "ωB97M-V": 1.358, "Hartree–Fock": 1.384, "MP2": 1.373, "CCSD(T)": 1.373}, {"member": "Be", "r²SCAN": 1.385, "LDA": 1.371, "PBE0": 1.395, "ωB97M-V": 1.4, "Hartree–Fock": 1.413, "MP2": 1.399, "CCSD(T)": 1.406}, {"member": "B", "r²SCAN": 1.353, "LDA": 1.331, "PBE0": 1.358, "ωB97M-V": 1.361, "Hartree–Fock": 1.398, "MP2": 1.359, "CCSD(T)": 1.369}, {"member": "C", "r²SCAN": 1.34, "LDA": 1.317, "PBE0": 1.344, "ωB97M-V": 1.349, "Hartree–Fock": 1.399, "MP2": 1.345, "CCSD(T)": 1.357}, {"member": "N", "r²SCAN": 1.372, "LDA": 1.343, "PBE0": 1.376, "ωB97M-V": 1.379, "Hartree–Fock": 1.46, "MP2": 1.376, "CCSD(T)": 1.389}, {"member": "O", "r²SCAN": 1.347, "LDA": 1.32, "PBE0": 1.352, "ωB97M-V": 1.353, "Hartree–Fock": 1.415, "MP2": 1.346, "CCSD(T)": 1.359}, {"member": "F", "r²SCAN": 1.389, "LDA": 1.369, "PBE0": 1.391, "ωB97M-V": 1.392, "Hartree–Fock": 1.416, "MP2": 1.392, "CCSD(T)": 1.397}, {"member": "Ne", "r²SCAN": 1.558, "LDA": 1.54, "PBE0": 1.56, "ωB97M-V": 1.56, "Hartree–Fock": 1.57, "MP2": 1.562, "CCSD(T)": 1.563}, {"member": "Na", "r²SCAN": 1.616, "LDA": 1.598, "PBE0": 1.62, "ωB97M-V": 1.621, "Hartree–Fock": 1.638, "MP2": 1.619, "CCSD(T)": 1.621}, {"member": "Mg", "r²SCAN": 1.647, "LDA": 1.628, "PBE0": 1.653, "ωB97M-V": 1.656, "Hartree–Fock": 1.674, "MP2": 1.658, "CCSD(T)": 1.662}, {"member": "Al", "r²SCAN": 1.609, "LDA": 1.591, "PBE0": 1.617, "ωB97M-V": 1.618, "Hartree–Fock": 1.649, "MP2": 1.618, "CCSD(T)": 1.625}, {"member": "Si", "r²SCAN": 1.583, "LDA": 1.564, "PBE0": 1.589, "ωB97M-V": 1.591, "Hartree–Fock": 1.625, "MP2": 1.59, "CCSD(T)": 1.598}, {"member": "P", "r²SCAN": 1.595, "LDA": 1.569, "PBE0": 1.6, "ωB97M-V": 1.599, "Hartree–Fock": 1.657, "MP2": 1.6, "CCSD(T)": 1.61}, {"member": "S", "r²SCAN": 1.57, "LDA": 1.545, "PBE0": 1.574, "ωB97M-V": 1.574, "Hartree–Fock": 1.622, "MP2": 1.567, "CCSD(T)": 1.58}, {"member": "Cl", "r²SCAN": 1.603, "LDA": 1.583, "PBE0": 1.605, "ωB97M-V": 1.608, "Hartree–Fock": 1.634, "MP2": 1.606, "CCSD(T)": 1.614}, {"member": "Ar", "r²SCAN": 1.75, "LDA": 1.721, "PBE0": 1.752, "ωB97M-V": 1.756, "Hartree–Fock": 1.788, "MP2": 1.754, "CCSD(T)": 1.761}, {"member": "K", "r²SCAN": 1.78, "LDA": 1.753, "PBE0": 1.789, "ωB97M-V": 1.792, "Hartree–Fock": 1.841, "MP2": 1.795, "CCSD(T)": 1.804}, {"member": "Ca", "r²SCAN": 1.766, "LDA": 1.745, "PBE0": 1.784, "ωB97M-V": 1.799, "Hartree–Fock": 1.836, "MP2": 1.8, "CCSD(T)": 1.815}, {"member": "Sc", "r²SCAN": 1.727, "LDA": 1.696, "PBE0": 1.742, "ωB97M-V": 1.758, "Hartree–Fock": 1.808, "MP2": 1.747, "CCSD(T)": 1.768}, {"member": "Ti", "r²SCAN": 1.708, "LDA": 1.673, "PBE0": 1.719, "ωB97M-V": 1.738, "Hartree–Fock": 1.796, "MP2": 1.728, "CCSD(T)": 1.744}, {"member": "V", "r²SCAN": 1.697, "LDA": 1.662, "PBE0": 1.708, "ωB97M-V": 1.718, "Hartree–Fock": 1.784, "MP2": 1.709, "CCSD(T)": 1.722}, {"member": "Cr", "r²SCAN": 1.713, "LDA": 1.686, "PBE0": 1.722, "ωB97M-V": 1.726, "Hartree–Fock": 1.769}, {"member": "Mn", "r²SCAN": 1.713, "LDA": 1.686, "PBE0": 1.732, "ωB97M-V": 1.74, "Hartree–Fock": 1.775, "MP2": 1.745, "CCSD(T)": 1.748}, {"member": "Fe", "r²SCAN": 1.68, "LDA": 1.652, "PBE0": 1.697, "ωB97M-V": 1.707, "Hartree–Fock": 1.761, "MP2": 1.695, "CCSD(T)": 1.714}, {"member": "Co", "r²SCAN": 1.657, "LDA": 1.628, "PBE0": 1.675, "ωB97M-V": 1.685, "Hartree–Fock": 1.756, "MP2": 1.659, "CCSD(T)": 1.688}, {"member": "Ni", "r²SCAN": 1.637, "LDA": 1.601, "PBE0": 1.65, "ωB97M-V": 1.658, "Hartree–Fock": 1.742, "MP2": 1.64, "CCSD(T)": 1.659}, {"member": "Cu", "r²SCAN": 1.637, "LDA": 1.622, "PBE0": 1.65, "ωB97M-V": 1.654, "Hartree–Fock": 1.688, "MP2": 1.643, "CCSD(T)": 1.65}, {"member": "Zn", "r²SCAN": 1.688, "LDA": 1.671, "PBE0": 1.698, "ωB97M-V": 1.703, "Hartree–Fock": 1.729, "MP2": 1.688, "CCSD(T)": 1.698}, {"member": "Ga", "r²SCAN": 1.673, "LDA": 1.655, "PBE0": 1.683, "ωB97M-V": 1.687, "Hartree–Fock": 1.716, "MP2": 1.675, "CCSD(T)": 1.685}, {"member": "Ge", "r²SCAN": 1.662, "LDA": 1.643, "PBE0": 1.67, "ωB97M-V": 1.675, "Hartree–Fock": 1.706, "MP2": 1.663, "CCSD(T)": 1.674}, {"member": "As", "r²SCAN": 1.684, "LDA": 1.658, "PBE0": 1.69, "ωB97M-V": 1.692, "Hartree–Fock": 1.742, "MP2": 1.694, "CCSD(T)": 1.702}, {"member": "Se", "r²SCAN": 1.667, "LDA": 1.642, "PBE0": 1.67, "ωB97M-V": 1.673, "Hartree–Fock": 1.714, "MP2": 1.668, "CCSD(T)": 1.678}, {"member": "Br", "r²SCAN": 1.703, "LDA": 1.683, "PBE0": 1.706, "ωB97M-V": 1.708, "Hartree–Fock": 1.731, "MP2": 1.707, "CCSD(T)": 1.714}, {"member": "Kr", "r²SCAN": 1.844, "LDA": 1.815, "PBE0": 1.845, "ωB97M-V": 1.848, "Hartree–Fock": 1.879, "MP2": 1.845, "CCSD(T)": 1.854}, {"member": "Rb", "r²SCAN": 1.876, "LDA": 1.85, "PBE0": 1.883, "ωB97M-V": 1.885, "Hartree–Fock": 1.934, "MP2": 1.887, "CCSD(T)": 1.897}, {"member": "Sr", "r²SCAN": 1.875, "LDA": 1.855, "PBE0": 1.888, "ωB97M-V": 1.902, "Hartree–Fock": 1.933, "MP2": 1.895, "CCSD(T)": 1.91}, {"member": "Y", "r²SCAN": 1.831, "LDA": 1.803, "PBE0": 1.838, "ωB97M-V": 1.851, "Hartree–Fock": 1.889, "MP2": 1.841, "CCSD(T)": 1.86}, {"member": "Zr", "r²SCAN": 1.811, "LDA": 1.778, "PBE0": 1.815, "ωB97M-V": 1.83, "Hartree–Fock": 1.875, "MP2": 1.817, "CCSD(T)": 1.838}, {"member": "Nb", "r²SCAN": 1.801, "LDA": 1.768, "PBE0": 1.807, "ωB97M-V": 1.813, "Hartree–Fock": 1.874, "MP2": 1.797, "CCSD(T)": 1.813}, {"member": "Mo", "r²SCAN": 1.831, "LDA": 1.794, "PBE0": 1.837, "ωB97M-V": 1.841, "Hartree–Fock": 1.893, "MP2": 1.83, "CCSD(T)": 1.843}, {"member": "Tc", "r²SCAN": 1.805, "LDA": 1.769, "PBE0": 1.811, "ωB97M-V": 1.821, "Hartree–Fock": 1.886, "MP2": 1.829, "CCSD(T)": 1.836}, {"member": "Ru", "r²SCAN": 1.783, "LDA": 1.747, "PBE0": 1.792, "ωB97M-V": 1.792, "Hartree–Fock": 1.862, "MP2": 1.781, "CCSD(T)": 1.799}, {"member": "Rh", "r²SCAN": 1.766, "LDA": 1.729, "PBE0": 1.772, "ωB97M-V": 1.771, "Hartree–Fock": 1.848, "MP2": 1.757, "CCSD(T)": 1.777}, {"member": "Pd", "r²SCAN": 1.761, "LDA": 1.741, "PBE0": 1.771, "ωB97M-V": 1.78, "Hartree–Fock": 1.812, "MP2": 1.761, "CCSD(T)": 1.773}, {"member": "Ag", "r²SCAN": 1.794, "LDA": 1.775, "PBE0": 1.803, "ωB97M-V": 1.808, "Hartree–Fock": 1.836, "MP2": 1.793, "CCSD(T)": 1.804}, {"member": "Cd", "r²SCAN": 1.838, "LDA": 1.818, "PBE0": 1.845, "ωB97M-V": 1.85, "Hartree–Fock": 1.877, "MP2": 1.834, "CCSD(T)": 1.847}, {"member": "In", "r²SCAN": 1.822, "LDA": 1.801, "PBE0": 1.829, "ωB97M-V": 1.833, "Hartree–Fock": 1.862, "MP2": 1.818, "CCSD(T)": 1.83}, {"member": "Sn", "r²SCAN": 1.806, "LDA": 1.785, "PBE0": 1.813, "ωB97M-V": 1.817, "Hartree–Fock": 1.847, "MP2": 1.803, "CCSD(T)": 1.815}, {"member": "Sb", "r²SCAN": 1.823, "LDA": 1.794, "PBE0": 1.827, "ωB97M-V": 1.828, "Hartree–Fock": 1.877, "MP2": 1.82, "CCSD(T)": 1.831}, {"member": "Te", "r²SCAN": 1.803, "LDA": 1.775, "PBE0": 1.804, "ωB97M-V": 1.807, "Hartree–Fock": 1.847, "MP2": 1.792, "CCSD(T)": 1.806}, {"member": "I", "r²SCAN": 1.832, "LDA": 1.81, "PBE0": 1.834, "ωB97M-V": 1.837, "Hartree–Fock": 1.86, "MP2": 1.837, "CCSD(T)": 1.845}, {"member": "Xe", "r²SCAN": 1.952, "LDA": 1.921, "PBE0": 1.953, "ωB97M-V": 1.956, "Hartree–Fock": 1.993, "MP2": 1.954, "CCSD(T)": 1.964}, {"member": "Cs", "r²SCAN": 1.962, "LDA": 1.935, "PBE0": 1.969, "ωB97M-V": 1.971, "Hartree–Fock": 2.028, "MP2": 1.974, "CCSD(T)": 1.985}, {"member": "Ba", "r²SCAN": 1.93, "LDA": 1.915, "PBE0": 1.947, "ωB97M-V": 1.96, "Hartree–Fock": 2.012, "MP2": 1.957, "CCSD(T)": 1.975}, {"member": "La", "r²SCAN": 1.897, "LDA": 1.864, "PBE0": 1.905, "ωB97M-V": 1.913, "Hartree–Fock": 1.973, "MP2": 1.905, "CCSD(T)": 1.926}, {"member": "Lu", "r²SCAN": 1.831, "LDA": 1.802, "PBE0": 1.84, "ωB97M-V": 1.844, "Hartree–Fock": 1.886, "MP2": 1.825, "CCSD(T)": 1.842}, {"member": "Hf", "r²SCAN": 1.825, "LDA": 1.795, "PBE0": 1.837, "ωB97M-V": 1.842, "Hartree–Fock": 1.887, "MP2": 1.821, "CCSD(T)": 1.841}, {"member": "Ta", "r²SCAN": 1.813, "LDA": 1.789, "PBE0": 1.823, "ωB97M-V": 1.842, "Hartree–Fock": 1.879, "MP2": 1.814, "CCSD(T)": 1.84}, {"member": "W", "r²SCAN": 1.837, "LDA": 1.798, "PBE0": 1.843, "ωB97M-V": 1.839, "Hartree–Fock": 1.9, "MP2": 1.83, "CCSD(T)": 1.839}, {"member": "Re", "r²SCAN": 1.847, "LDA": 1.814, "PBE0": 1.859, "ωB97M-V": 1.87, "Hartree–Fock": 1.916, "MP2": 1.871, "CCSD(T)": 1.88}, {"member": "Os", "r²SCAN": 1.822, "LDA": 1.791, "PBE0": 1.831, "ωB97M-V": 1.842, "Hartree–Fock": 1.896, "MP2": 1.827, "CCSD(T)": 1.846}, {"member": "Ir", "r²SCAN": 1.803, "LDA": 1.769, "PBE0": 1.812, "ωB97M-V": 1.817, "Hartree–Fock": 1.877, "MP2": 1.797, "CCSD(T)": 1.821}, {"member": "Pt", "r²SCAN": 1.786, "LDA": 1.761, "PBE0": 1.795, "ωB97M-V": 1.8, "Hartree–Fock": 1.854, "MP2": 1.777, "CCSD(T)": 1.796}, {"member": "Au", "r²SCAN": 1.819, "LDA": 1.802, "PBE0": 1.829, "ωB97M-V": 1.835, "Hartree–Fock": 1.864, "MP2": 1.819, "CCSD(T)": 1.831}, {"member": "Hg", "r²SCAN": 1.886, "LDA": 1.865, "PBE0": 1.892, "ωB97M-V": 1.896, "Hartree–Fock": 1.923, "MP2": 1.882, "CCSD(T)": 1.895}, {"member": "Tl", "r²SCAN": 1.876, "LDA": 1.854, "PBE0": 1.881, "ωB97M-V": 1.886, "Hartree–Fock": 1.914, "MP2": 1.87, "CCSD(T)": 1.883}, {"member": "Pb", "r²SCAN": 1.864, "LDA": 1.842, "PBE0": 1.869, "ωB97M-V": 1.874, "Hartree–Fock": 1.903, "MP2": 1.857, "CCSD(T)": 1.87}, {"member": "Bi", "r²SCAN": 1.884, "LDA": 1.853, "PBE0": 1.885, "ωB97M-V": 1.887, "Hartree–Fock": 1.936, "MP2": 1.877, "CCSD(T)": 1.889}], "agreement": {"margin": 0.005, "all methods but Hartree–Fock": {"on_each_member's_sign": {"agree": 70, "disagree": 0}, "on_each_pair's_order": {"agree": 2240, "disagree": 57, "too_close_to_tell": 118}}, "all methods": {"on_each_member's_sign": {"agree": 70, "disagree": 0}, "on_each_pair's_order": {"agree": 2169, "disagree": 129, "too_close_to_tell": 117}}, "LDA against r²SCAN": {"on_each_member's_sign": {"agree": 70, "disagree": 0}, "on_each_pair's_order": {"agree": 2316, "disagree": 7, "too_close_to_tell": 92}, "mean_difference": -0.0252, "mean_absolute_difference_as_percent_of_the_mean_size": 1.5, "mean_absolute_difference_in_changes_between_members_as_percent_of_their_mean_size": 4.0}, "PBE0 against r²SCAN": {"on_each_member's_sign": {"agree": 70, "disagree": 0}, "on_each_pair's_order": {"agree": 2335, "disagree": 0, "too_close_to_tell": 80}, "mean_difference": 0.0074, "mean_absolute_difference_as_percent_of_the_mean_size": 0.4, "mean_absolute_difference_in_changes_between_members_as_percent_of_their_mean_size": 2.6}, "ωB97M-V against r²SCAN": {"on_each_member's_sign": {"agree": 70, "disagree": 0}, "on_each_pair's_order": {"agree": 2311, "disagree": 10, "too_close_to_tell": 94}, "mean_difference": 0.0125, "mean_absolute_difference_as_percent_of_the_mean_size": 0.7, "mean_absolute_difference_in_changes_between_members_as_percent_of_their_mean_size": 4.9}, "MP2 against r²SCAN": {"on_each_member's_sign": {"agree": 69, "disagree": 0}, "on_each_pair's_order": {"agree": 2235, "disagree": 18, "too_close_to_tell": 93}, "mean_difference": 0.00477, "mean_absolute_difference_as_percent_of_the_mean_size": 0.5, "mean_absolute_difference_in_changes_between_members_as_percent_of_their_mean_size": 5.5}, "CCSD(T) against r²SCAN": {"on_each_member's_sign": {"agree": 69, "disagree": 0}, "on_each_pair's_order": {"agree": 2229, "disagree": 26, "too_close_to_tell": 91}, "mean_difference": 0.0169, "mean_absolute_difference_as_percent_of_the_mean_size": 1.0, "mean_absolute_difference_in_changes_between_members_as_percent_of_their_mean_size": 6.0}, "Hartree–Fock against r²SCAN": {"on_each_member's_sign": {"agree": 70, "disagree": 0}, "on_each_pair's_order": {"agree": 2237, "disagree": 77, "too_close_to_tell": 101}, "mean_difference": 0.0542, "mean_absolute_difference_as_percent_of_the_mean_size": 3.2, "mean_absolute_difference_in_changes_between_members_as_percent_of_their_mean_size": 12.4}}}, {"quantity": "the closest approach at 100 eV, in Å", "methods_and_checks": [{"for": ["H", "He", "Li", "Be", "B", "C", "N", "O", "F", "Ne", "Na", "Mg", "Al", "Si", "P", "S", "Cl", "Ar", "K", "Ca", "Sc", "Ti", "V", "Cr", "Mn", "Fe", "Co", "Ni", "Cu", "Zn", "Ga", "Ge", "As", "Se", "Br", "Kr", "Rb", "Sr", "Y", "Zr", "Nb", "Mo", "Ru", "Rh", "Pd", "Ag", "Cd", "In", "Sn", "Sb", "Te", "I", "Xe", "Cs", "Ba", "La", "Lu", "Hf", "Ta", "W", "Re", "Os", "Ir", "Pt", "Au", "Hg", "Tl", "Pb", "Bi"], "about": "All-electron calculations in PySCF, spin-unrestricted, with scalar relativity (spin-free X2C), Gaussian nuclei, density fitting and no spin–orbit coupling. The basis is Dyall's uncontracted all-electron triple-zeta one, to which we added even-tempered diffuse functions, and d and f functions in its gaps. It has no counterpoise correction. Of the functionals, r²SCAN is the main one, and only ωB97M-V has a term for dispersion. At each distance r²SCAN searched the spins and the numbers of filled σ, π, δ and φ orbitals, in the like double-zeta basis, with real orbitals and the symmetry C2v. It moved one electron at a time, tried the neighbouring distances' configurations and orbitals, and tried opposite spins on the two atoms. The other methods ranked up to twelve of its configurations within 2 eV of its lowest, in that basis. Its own lowest few and each of theirs were then run in the triple-zeta basis, where each method gives its lowest. They all start from r²SCAN's orbitals, so they can miss a state that it puts higher or lacks, as where Hartree–Fock would part the two spins further, or slide into another of the same symmetry. No solution's stability was tested, so one may be a saddle point, and too high. For each free atom, up to eight within 2 eV were run in every method. A d-block atom was also run from every high-spin filling of its s and d orbitals, and of their hybrids. Under about 100 eV, Hartree–Fock then made a like search of its own for the pair, and gives the lower of its two results. MP2 and CCSD(T) weren't run on that search's states. The turning point of a head-on collision with that energy in the centre-of-mass frame, by interpolating each method's energies. MP2 and CCSD(T) freeze the inner shells of heavy pairs. Hartree–Fock has no correlation, so it's also tallied apart. Pairs of noble gases missed our check against 26 curves of 14 pairs, which were fitted to the scattering of fast beams between 1954 and 1974, and mostly come from one review (Leonas, Sov. Phys. Usp. 15, 266 (1973)). At the middles of those curves, from 0.4 to 78 eV, r²SCAN's closest approach is off by a mean 5.4% (the mark was 5%, the signed mean is +3.7% and the worst 13%), CCSD(T)'s by 5.4% and the ZBL formula's by 9.7%. In its changes between pairs, of a mean 0.61 Å, r²SCAN is off by 21% (the mark was a third), with the right sign in 219 of the 222 over 0.1 Å. Other pairs are unchecked."}, {"for": ["Tc"], "about": "All-electron calculations in PySCF, spin-unrestricted, with scalar relativity (spin-free X2C), Gaussian nuclei, density fitting and no spin–orbit coupling. The basis is Dyall's uncontracted all-electron triple-zeta one, to which we added even-tempered diffuse functions, and d and f functions in its gaps. It has no counterpoise correction. Of the functionals, r²SCAN is the main one, and only ωB97M-V has a term for dispersion. At each distance r²SCAN searched the spins and the numbers of filled σ, π, δ and φ orbitals, in the like double-zeta basis, with real orbitals and the symmetry C2v. It moved one electron at a time, tried the neighbouring distances' configurations and orbitals, and tried opposite spins on the two atoms. The other methods ranked up to twelve of its configurations within 2 eV of its lowest, in that basis. Its own lowest few and each of theirs were then run in the triple-zeta basis, where each method gives its lowest. They all start from r²SCAN's orbitals, so they can miss a state that it puts higher or lacks, as where Hartree–Fock would part the two spins further, or slide into another of the same symmetry. No solution's stability was tested, so one may be a saddle point, and too high. For each free atom, up to eight within 2 eV were run in every method. A d-block atom was also run from every high-spin filling of its s and d orbitals, and of their hybrids. Under about 100 eV, Hartree–Fock then made a like search of its own for the pair, and gives the lower of its two results. MP2 and CCSD(T) weren't run on that search's states. Since r²SCAN doesn't keep Tc's d⁵s², every method, with MP2 and CCSD(T), was also run under about 15 eV from the free atoms' Hartree–Fock orbitals, with Tc in that state and any spins opposed, and gives its lowest result. The turning point of a head-on collision with that energy in the centre-of-mass frame, by interpolating each method's energies. MP2 and CCSD(T) freeze the inner shells of heavy pairs. Hartree–Fock has no correlation, so it's also tallied apart. Pairs of noble gases missed our check against 26 curves of 14 pairs, which were fitted to the scattering of fast beams between 1954 and 1974, and mostly come from one review (Leonas, Sov. Phys. Usp. 15, 266 (1973)). At the middles of those curves, from 0.4 to 78 eV, r²SCAN's closest approach is off by a mean 5.4% (the mark was 5%, the signed mean is +3.7% and the worst 13%), CCSD(T)'s by 5.4% and the ZBL formula's by 9.7%. In its changes between pairs, of a mean 0.61 Å, r²SCAN is off by 21% (the mark was a third), with the right sign in 219 of the 222 over 0.1 Å. Other pairs are unchecked."}], "members": [{"member": "H", "r²SCAN": 0.556, "LDA": 0.556, "PBE0": 0.556, "ωB97M-V": 0.556, "Hartree–Fock": 0.557, "MP2": 0.556, "CCSD(T)": 0.556}, {"member": "He", "r²SCAN": 0.69, "LDA": 0.687, "PBE0": 0.69, "ωB97M-V": 0.69, "Hartree–Fock": 0.69, "MP2": 0.689, "CCSD(T)": 0.689}, {"member": "Li", "r²SCAN": 0.78, "LDA": 0.775, "PBE0": 0.78, "ωB97M-V": 0.78, "Hartree–Fock": 0.783, "MP2": 0.785, "CCSD(T)": 0.784}, {"member": "Be", "r²SCAN": 0.835, "LDA": 0.831, "PBE0": 0.835, "ωB97M-V": 0.836, "Hartree–Fock": 0.838, "MP2": 0.838, "CCSD(T)": 0.839}, {"member": "B", "r²SCAN": 0.856, "LDA": 0.853, "PBE0": 0.856, "ωB97M-V": 0.857, "Hartree–Fock": 0.859, "MP2": 0.858, "CCSD(T)": 0.859}, {"member": "C", "r²SCAN": 0.875, "LDA": 0.871, "PBE0": 0.875, "ωB97M-V": 0.875, "Hartree–Fock": 0.878, "MP2": 0.876, "CCSD(T)": 0.877}, {"member": "N", "r²SCAN": 0.901, "LDA": 0.896, "PBE0": 0.9, "ωB97M-V": 0.9, "Hartree–Fock": 0.906, "MP2": 0.901, "CCSD(T)": 0.902}, {"member": "O", "r²SCAN": 0.923, "LDA": 0.917, "PBE0": 0.922, "ωB97M-V": 0.923, "Hartree–Fock": 0.929, "MP2": 0.923, "CCSD(T)": 0.924}, {"member": "F", "r²SCAN": 0.957, "LDA": 0.951, "PBE0": 0.956, "ωB97M-V": 0.957, "Hartree–Fock": 0.962, "MP2": 0.958, "CCSD(T)": 0.959}, {"member": "Ne", "r²SCAN": 1.004, "LDA": 0.999, "PBE0": 1.003, "ωB97M-V": 1.005, "Hartree–Fock": 1.006, "MP2": 1.006, "CCSD(T)": 1.007}, {"member": "Na", "r²SCAN": 1.032, "LDA": 1.027, "PBE0": 1.032, "ωB97M-V": 1.033, "Hartree–Fock": 1.035, "MP2": 1.035, "CCSD(T)": 1.035}, {"member": "Mg", "r²SCAN": 1.052, "LDA": 1.048, "PBE0": 1.052, "ωB97M-V": 1.054, "Hartree–Fock": 1.055, "MP2": 1.057, "CCSD(T)": 1.057}, {"member": "Al", "r²SCAN": 1.059, "LDA": 1.055, "PBE0": 1.059, "ωB97M-V": 1.06, "Hartree–Fock": 1.062, "MP2": 1.062, "CCSD(T)": 1.062}, {"member": "Si", "r²SCAN": 1.063, "LDA": 1.058, "PBE0": 1.063, "ωB97M-V": 1.064, "Hartree–Fock": 1.068, "MP2": 1.065, "CCSD(T)": 1.066}, {"member": "P", "r²SCAN": 1.07, "LDA": 1.064, "PBE0": 1.07, "ωB97M-V": 1.07, "Hartree–Fock": 1.076, "MP2": 1.071, "CCSD(T)": 1.072}, {"member": "S", "r²SCAN": 1.074, "LDA": 1.068, "PBE0": 1.074, "ωB97M-V": 1.074, "Hartree–Fock": 1.081, "MP2": 1.073, "CCSD(T)": 1.075}, {"member": "Cl", "r²SCAN": 1.091, "LDA": 1.085, "PBE0": 1.091, "ωB97M-V": 1.092, "Hartree–Fock": 1.098, "MP2": 1.091, "CCSD(T)": 1.093}, {"member": "Ar", "r²SCAN": 1.119, "LDA": 1.112, "PBE0": 1.119, "ωB97M-V": 1.12, "Hartree–Fock": 1.126, "MP2": 1.119, "CCSD(T)": 1.121}, {"member": "K", "r²SCAN": 1.128, "LDA": 1.122, "PBE0": 1.128, "ωB97M-V": 1.13, "Hartree–Fock": 1.138, "MP2": 1.129, "CCSD(T)": 1.131}, {"member": "Ca", "r²SCAN": 1.128, "LDA": 1.123, "PBE0": 1.129, "ωB97M-V": 1.131, "Hartree–Fock": 1.139, "MP2": 1.133, "CCSD(T)": 1.135}, {"member": "Sc", "r²SCAN": 1.126, "LDA": 1.12, "PBE0": 1.126, "ωB97M-V": 1.129, "Hartree–Fock": 1.136, "MP2": 1.129, "CCSD(T)": 1.132}, {"member": "Ti", "r²SCAN": 1.124, "LDA": 1.117, "PBE0": 1.123, "ωB97M-V": 1.126, "Hartree–Fock": 1.134, "MP2": 1.125, "CCSD(T)": 1.128}, {"member": "V", "r²SCAN": 1.124, "LDA": 1.117, "PBE0": 1.124, "ωB97M-V": 1.125, "Hartree–Fock": 1.134, "MP2": 1.123, "CCSD(T)": 1.127}, {"member": "Cr", "r²SCAN": 1.128, "LDA": 1.12, "PBE0": 1.128, "ωB97M-V": 1.128, "Hartree–Fock": 1.14}, {"member": "Mn", "r²SCAN": 1.128, "LDA": 1.12, "PBE0": 1.129, "ωB97M-V": 1.131, "Hartree–Fock": 1.146, "MP2": 1.131, "CCSD(T)": 1.135}, {"member": "Fe", "r²SCAN": 1.126, "LDA": 1.119, "PBE0": 1.127, "ωB97M-V": 1.129, "Hartree–Fock": 1.142, "MP2": 1.127, "CCSD(T)": 1.131}, {"member": "Co", "r²SCAN": 1.127, "LDA": 1.12, "PBE0": 1.129, "ωB97M-V": 1.131, "Hartree–Fock": 1.142, "MP2": 1.129, "CCSD(T)": 1.132}, {"member": "Ni", "r²SCAN": 1.13, "LDA": 1.124, "PBE0": 1.131, "ωB97M-V": 1.133, "Hartree–Fock": 1.143, "MP2": 1.131, "CCSD(T)": 1.133}, {"member": "Cu", "r²SCAN": 1.14, "LDA": 1.136, "PBE0": 1.142, "ωB97M-V": 1.143, "Hartree–Fock": 1.148, "MP2": 1.142, "CCSD(T)": 1.143}, {"member": "Zn", "r²SCAN": 1.155, "LDA": 1.151, "PBE0": 1.156, "ωB97M-V": 1.158, "Hartree–Fock": 1.161, "MP2": 1.156, "CCSD(T)": 1.158}, {"member": "Ga", "r²SCAN": 1.159, "LDA": 1.155, "PBE0": 1.161, "ωB97M-V": 1.162, "Hartree–Fock": 1.164, "MP2": 1.16, "CCSD(T)": 1.162}, {"member": "Ge", "r²SCAN": 1.163, "LDA": 1.159, "PBE0": 1.164, "ωB97M-V": 1.165, "Hartree–Fock": 1.169, "MP2": 1.164, "CCSD(T)": 1.165}, {"member": "As", "r²SCAN": 1.171, "LDA": 1.165, "PBE0": 1.171, "ωB97M-V": 1.172, "Hartree–Fock": 1.177, "MP2": 1.173, "CCSD(T)": 1.174}, {"member": "Se", "r²SCAN": 1.175, "LDA": 1.169, "PBE0": 1.175, "ωB97M-V": 1.176, "Hartree–Fock": 1.181, "MP2": 1.175, "CCSD(T)": 1.177}, {"member": "Br", "r²SCAN": 1.191, "LDA": 1.185, "PBE0": 1.191, "ωB97M-V": 1.192, "Hartree–Fock": 1.196, "MP2": 1.191, "CCSD(T)": 1.193}, {"member": "Kr", "r²SCAN": 1.216, "LDA": 1.21, "PBE0": 1.215, "ωB97M-V": 1.216, "Hartree–Fock": 1.221, "MP2": 1.216, "CCSD(T)": 1.217}, {"member": "Rb", "r²SCAN": 1.225, "LDA": 1.219, "PBE0": 1.225, "ωB97M-V": 1.226, "Hartree–Fock": 1.231, "MP2": 1.225, "CCSD(T)": 1.227}, {"member": "Sr", "r²SCAN": 1.227, "LDA": 1.223, "PBE0": 1.228, "ωB97M-V": 1.229, "Hartree–Fock": 1.234, "MP2": 1.229, "CCSD(T)": 1.231}, {"member": "Y", "r²SCAN": 1.227, "LDA": 1.222, "PBE0": 1.227, "ωB97M-V": 1.229, "Hartree–Fock": 1.233, "MP2": 1.229, "CCSD(T)": 1.231}, {"member": "Zr", "r²SCAN": 1.227, "LDA": 1.221, "PBE0": 1.226, "ωB97M-V": 1.228, "Hartree–Fock": 1.233, "MP2": 1.228, "CCSD(T)": 1.23}, {"member": "Nb", "r²SCAN": 1.228, "LDA": 1.222, "PBE0": 1.227, "ωB97M-V": 1.228, "Hartree–Fock": 1.234, "MP2": 1.227, "CCSD(T)": 1.229}, {"member": "Mo", "r²SCAN": 1.233, "LDA": 1.225, "PBE0": 1.231, "ωB97M-V": 1.231, "Hartree–Fock": 1.241, "MP2": 1.231, "CCSD(T)": 1.234}, {"member": "Tc", "r²SCAN": 1.231, "LDA": 1.223, "PBE0": 1.23, "ωB97M-V": 1.231, "Hartree–Fock": 1.24, "MP2": 1.233, "CCSD(T)": 1.235}, {"member": "Ru", "r²SCAN": 1.235, "LDA": 1.228, "PBE0": 1.235, "ωB97M-V": 1.235, "Hartree–Fock": 1.245, "MP2": 1.237, "CCSD(T)": 1.239}, {"member": "Rh", "r²SCAN": 1.242, "LDA": 1.236, "PBE0": 1.243, "ωB97M-V": 1.244, "Hartree–Fock": 1.251, "MP2": 1.244, "CCSD(T)": 1.246}, {"member": "Pd", "r²SCAN": 1.254, "LDA": 1.249, "PBE0": 1.255, "ωB97M-V": 1.258, "Hartree–Fock": 1.261, "MP2": 1.257, "CCSD(T)": 1.258}, {"member": "Ag", "r²SCAN": 1.268, "LDA": 1.263, "PBE0": 1.269, "ωB97M-V": 1.271, "Hartree–Fock": 1.277, "MP2": 1.27, "CCSD(T)": 1.272}, {"member": "Cd", "r²SCAN": 1.281, "LDA": 1.276, "PBE0": 1.282, "ωB97M-V": 1.284, "Hartree–Fock": 1.289, "MP2": 1.283, "CCSD(T)": 1.285}, {"member": "In", "r²SCAN": 1.283, "LDA": 1.278, "PBE0": 1.283, "ωB97M-V": 1.285, "Hartree–Fock": 1.29, "MP2": 1.283, "CCSD(T)": 1.286}, {"member": "Sn", "r²SCAN": 1.284, "LDA": 1.278, "PBE0": 1.284, "ωB97M-V": 1.286, "Hartree–Fock": 1.292, "MP2": 1.284, "CCSD(T)": 1.286}, {"member": "Sb", "r²SCAN": 1.286, "LDA": 1.279, "PBE0": 1.286, "ωB97M-V": 1.287, "Hartree–Fock": 1.294, "MP2": 1.286, "CCSD(T)": 1.288}, {"member": "Te", "r²SCAN": 1.284, "LDA": 1.277, "PBE0": 1.284, "ωB97M-V": 1.285, "Hartree–Fock": 1.292, "MP2": 1.283, "CCSD(T)": 1.286}, {"member": "I", "r²SCAN": 1.293, "LDA": 1.287, "PBE0": 1.293, "ωB97M-V": 1.294, "Hartree–Fock": 1.3, "MP2": 1.296, "CCSD(T)": 1.298}, {"member": "Xe", "r²SCAN": 1.309, "LDA": 1.303, "PBE0": 1.309, "ωB97M-V": 1.31, "Hartree–Fock": 1.317, "MP2": 1.312, "CCSD(T)": 1.313}, {"member": "Cs", "r²SCAN": 1.31, "LDA": 1.304, "PBE0": 1.31, "ωB97M-V": 1.311, "Hartree–Fock": 1.32, "MP2": 1.314, "CCSD(T)": 1.315}, {"member": "Ba", "r²SCAN": 1.303, "LDA": 1.298, "PBE0": 1.304, "ωB97M-V": 1.306, "Hartree–Fock": 1.315, "MP2": 1.308, "CCSD(T)": 1.31}, {"member": "La", "r²SCAN": 1.292, "LDA": 1.285, "PBE0": 1.293, "ωB97M-V": 1.294, "Hartree–Fock": 1.307, "MP2": 1.296, "CCSD(T)": 1.299}, {"member": "Lu", "r²SCAN": 1.25, "LDA": 1.246, "PBE0": 1.252, "ωB97M-V": 1.253, "Hartree–Fock": 1.257, "MP2": 1.249, "CCSD(T)": 1.253}, {"member": "Hf", "r²SCAN": 1.255, "LDA": 1.251, "PBE0": 1.256, "ωB97M-V": 1.258, "Hartree–Fock": 1.262, "MP2": 1.254, "CCSD(T)": 1.258}, {"member": "Ta", "r²SCAN": 1.259, "LDA": 1.254, "PBE0": 1.26, "ωB97M-V": 1.262, "Hartree–Fock": 1.265, "MP2": 1.257, "CCSD(T)": 1.261}, {"member": "W", "r²SCAN": 1.267, "LDA": 1.261, "PBE0": 1.267, "ωB97M-V": 1.267, "Hartree–Fock": 1.276, "MP2": 1.265, "CCSD(T)": 1.268}, {"member": "Re", "r²SCAN": 1.272, "LDA": 1.265, "PBE0": 1.272, "ωB97M-V": 1.273, "Hartree–Fock": 1.282, "MP2": 1.275, "CCSD(T)": 1.277}, {"member": "Os", "r²SCAN": 1.275, "LDA": 1.268, "PBE0": 1.275, "ωB97M-V": 1.276, "Hartree–Fock": 1.286, "MP2": 1.277, "CCSD(T)": 1.279}, {"member": "Ir", "r²SCAN": 1.284, "LDA": 1.276, "PBE0": 1.284, "ωB97M-V": 1.285, "Hartree–Fock": 1.293, "MP2": 1.285, "CCSD(T)": 1.287}, {"member": "Pt", "r²SCAN": 1.294, "LDA": 1.287, "PBE0": 1.295, "ωB97M-V": 1.296, "Hartree–Fock": 1.305, "MP2": 1.295, "CCSD(T)": 1.297}, {"member": "Au", "r²SCAN": 1.31, "LDA": 1.305, "PBE0": 1.311, "ωB97M-V": 1.313, "Hartree–Fock": 1.32, "MP2": 1.312, "CCSD(T)": 1.315}, {"member": "Hg", "r²SCAN": 1.328, "LDA": 1.323, "PBE0": 1.329, "ωB97M-V": 1.33, "Hartree–Fock": 1.336, "MP2": 1.329, "CCSD(T)": 1.332}, {"member": "Tl", "r²SCAN": 1.333, "LDA": 1.327, "PBE0": 1.333, "ωB97M-V": 1.334, "Hartree–Fock": 1.34, "MP2": 1.333, "CCSD(T)": 1.336}, {"member": "Pb", "r²SCAN": 1.336, "LDA": 1.33, "PBE0": 1.336, "ωB97M-V": 1.337, "Hartree–Fock": 1.343, "MP2": 1.336, "CCSD(T)": 1.338}, {"member": "Bi", "r²SCAN": 1.339, "LDA": 1.332, "PBE0": 1.339, "ωB97M-V": 1.339, "Hartree–Fock": 1.347, "MP2": 1.338, "CCSD(T)": 1.341}], "agreement": {"margin": 0.005, "all methods but Hartree–Fock": {"on_each_member's_sign": {"agree": 70, "disagree": 0}, "on_each_pair's_order": {"agree": 2299, "disagree": 0, "too_close_to_tell": 116}}, "all methods": {"on_each_member's_sign": {"agree": 70, "disagree": 0}, "on_each_pair's_order": {"agree": 2295, "disagree": 0, "too_close_to_tell": 120}}, "LDA against r²SCAN": {"on_each_member's_sign": {"agree": 70, "disagree": 0}, "on_each_pair's_order": {"agree": 2306, "disagree": 0, "too_close_to_tell": 109}, "mean_difference": -0.00563, "mean_absolute_difference_as_percent_of_the_mean_size": 0.5, "mean_absolute_difference_in_changes_between_members_as_percent_of_their_mean_size": 0.9}, "PBE0 against r²SCAN": {"on_each_member's_sign": {"agree": 70, "disagree": 0}, "on_each_pair's_order": {"agree": 2309, "disagree": 0, "too_close_to_tell": 106}, "mean_difference": 0.000214, "mean_absolute_difference_as_percent_of_the_mean_size": 0.0, "mean_absolute_difference_in_changes_between_members_as_percent_of_their_mean_size": 0.5}, "ωB97M-V against r²SCAN": {"on_each_member's_sign": {"agree": 70, "disagree": 0}, "on_each_pair's_order": {"agree": 2304, "disagree": 0, "too_close_to_tell": 111}, "mean_difference": 0.0014, "mean_absolute_difference_as_percent_of_the_mean_size": 0.1, "mean_absolute_difference_in_changes_between_members_as_percent_of_their_mean_size": 0.8}, "MP2 against r²SCAN": {"on_each_member's_sign": {"agree": 69, "disagree": 0}, "on_each_pair's_order": {"agree": 2246, "disagree": 0, "too_close_to_tell": 100}, "mean_difference": 0.00123, "mean_absolute_difference_as_percent_of_the_mean_size": 0.1, "mean_absolute_difference_in_changes_between_members_as_percent_of_their_mean_size": 1.2}, "CCSD(T) against r²SCAN": {"on_each_member's_sign": {"agree": 69, "disagree": 0}, "on_each_pair's_order": {"agree": 2245, "disagree": 0, "too_close_to_tell": 101}, "mean_difference": 0.00316, "mean_absolute_difference_as_percent_of_the_mean_size": 0.3, "mean_absolute_difference_in_changes_between_members_as_percent_of_their_mean_size": 1.1}, "Hartree–Fock against r²SCAN": {"on_each_member's_sign": {"agree": 70, "disagree": 0}, "on_each_pair's_order": {"agree": 2307, "disagree": 0, "too_close_to_tell": 108}, "mean_difference": 0.00754, "mean_absolute_difference_as_percent_of_the_mean_size": 0.7, "mean_absolute_difference_in_changes_between_members_as_percent_of_their_mean_size": 2.2}}}, {"quantity": "the closest approach at 100 eV less the ZBL formula's, in % of that", "methods_and_checks": [{"for": ["H", "He", "Li", "Be", "B", "C", "N", "O", "F", "Ne", "Na", "Mg", "Al", "Si", "P", "S", "Cl", "Ar", "K", "Ca", "Sc", "Ti", "V", "Cr", "Mn", "Fe", "Co", "Ni", "Cu", "Zn", "Ga", "Ge", "As", "Se", "Br", "Kr", "Rb", "Sr", "Y", "Zr", "Nb", "Mo", "Ru", "Rh", "Pd", "Ag", "Cd", "In", "Sn", "Sb", "Te", "I", "Xe", "Cs", "Ba", "La", "Lu", "Hf", "Ta", "W", "Re", "Os", "Ir", "Pt", "Au", "Hg", "Tl", "Pb", "Bi"], "about": "All-electron calculations in PySCF, spin-unrestricted, with scalar relativity (spin-free X2C), Gaussian nuclei, density fitting and no spin–orbit coupling. The basis is Dyall's uncontracted all-electron triple-zeta one, to which we added even-tempered diffuse functions, and d and f functions in its gaps. It has no counterpoise correction. Of the functionals, r²SCAN is the main one, and only ωB97M-V has a term for dispersion. At each distance r²SCAN searched the spins and the numbers of filled σ, π, δ and φ orbitals, in the like double-zeta basis, with real orbitals and the symmetry C2v. It moved one electron at a time, tried the neighbouring distances' configurations and orbitals, and tried opposite spins on the two atoms. The other methods ranked up to twelve of its configurations within 2 eV of its lowest, in that basis. Its own lowest few and each of theirs were then run in the triple-zeta basis, where each method gives its lowest. They all start from r²SCAN's orbitals, so they can miss a state that it puts higher or lacks, as where Hartree–Fock would part the two spins further, or slide into another of the same symmetry. No solution's stability was tested, so one may be a saddle point, and too high. For each free atom, up to eight within 2 eV were run in every method. A d-block atom was also run from every high-spin filling of its s and d orbitals, and of their hybrids. Under about 100 eV, Hartree–Fock then made a like search of its own for the pair, and gives the lower of its two results. MP2 and CCSD(T) weren't run on that search's states. The turning point of a head-on collision with that energy in the centre-of-mass frame, by interpolating each method's energies. MP2 and CCSD(T) freeze the inner shells of heavy pairs. Hartree–Fock has no correlation, so it's also tallied apart. Pairs of noble gases missed our check against 26 curves of 14 pairs, which were fitted to the scattering of fast beams between 1954 and 1974, and mostly come from one review (Leonas, Sov. Phys. Usp. 15, 266 (1973)). At the middles of those curves, from 0.4 to 78 eV, r²SCAN's closest approach is off by a mean 5.4% (the mark was 5%, the signed mean is +3.7% and the worst 13%), CCSD(T)'s by 5.4% and the ZBL formula's by 9.7%. In its changes between pairs, of a mean 0.61 Å, r²SCAN is off by 21% (the mark was a third), with the right sign in 219 of the 222 over 0.1 Å. Other pairs are unchecked."}, {"for": ["Tc"], "about": "All-electron calculations in PySCF, spin-unrestricted, with scalar relativity (spin-free X2C), Gaussian nuclei, density fitting and no spin–orbit coupling. The basis is Dyall's uncontracted all-electron triple-zeta one, to which we added even-tempered diffuse functions, and d and f functions in its gaps. It has no counterpoise correction. Of the functionals, r²SCAN is the main one, and only ωB97M-V has a term for dispersion. At each distance r²SCAN searched the spins and the numbers of filled σ, π, δ and φ orbitals, in the like double-zeta basis, with real orbitals and the symmetry C2v. It moved one electron at a time, tried the neighbouring distances' configurations and orbitals, and tried opposite spins on the two atoms. The other methods ranked up to twelve of its configurations within 2 eV of its lowest, in that basis. Its own lowest few and each of theirs were then run in the triple-zeta basis, where each method gives its lowest. They all start from r²SCAN's orbitals, so they can miss a state that it puts higher or lacks, as where Hartree–Fock would part the two spins further, or slide into another of the same symmetry. No solution's stability was tested, so one may be a saddle point, and too high. For each free atom, up to eight within 2 eV were run in every method. A d-block atom was also run from every high-spin filling of its s and d orbitals, and of their hybrids. Under about 100 eV, Hartree–Fock then made a like search of its own for the pair, and gives the lower of its two results. MP2 and CCSD(T) weren't run on that search's states. Since r²SCAN doesn't keep Tc's d⁵s², every method, with MP2 and CCSD(T), was also run under about 15 eV from the free atoms' Hartree–Fock orbitals, with Tc in that state and any spins opposed, and gives its lowest result. The turning point of a head-on collision with that energy in the centre-of-mass frame, by interpolating each method's energies. MP2 and CCSD(T) freeze the inner shells of heavy pairs. Hartree–Fock has no correlation, so it's also tallied apart. Pairs of noble gases missed our check against 26 curves of 14 pairs, which were fitted to the scattering of fast beams between 1954 and 1974, and mostly come from one review (Leonas, Sov. Phys. Usp. 15, 266 (1973)). At the middles of those curves, from 0.4 to 78 eV, r²SCAN's closest approach is off by a mean 5.4% (the mark was 5%, the signed mean is +3.7% and the worst 13%), CCSD(T)'s by 5.4% and the ZBL formula's by 9.7%. In its changes between pairs, of a mean 0.61 Å, r²SCAN is off by 21% (the mark was a third), with the right sign in 219 of the 222 over 0.1 Å. Other pairs are unchecked."}], "members": [{"member": "H", "r²SCAN": -10.0, "LDA": -10.1, "PBE0": -10.0, "ωB97M-V": -10.0, "Hartree–Fock": -9.9, "MP2": -10.1, "CCSD(T)": -10.1}, {"member": "He", "r²SCAN": -7.4, "LDA": -7.7, "PBE0": -7.4, "ωB97M-V": -7.4, "Hartree–Fock": -7.3, "MP2": -7.5, "CCSD(T)": -7.5}, {"member": "Li", "r²SCAN": -5.1, "LDA": -5.6, "PBE0": -5.1, "ωB97M-V": -5.1, "Hartree–Fock": -4.6, "MP2": -4.4, "CCSD(T)": -4.5}, {"member": "Be", "r²SCAN": -4.6, "LDA": -5.0, "PBE0": -4.6, "ωB97M-V": -4.5, "Hartree–Fock": -4.3, "MP2": -4.3, "CCSD(T)": -4.2}, {"member": "B", "r²SCAN": -6.6, "LDA": -7.0, "PBE0": -6.6, "ωB97M-V": -6.6, "Hartree–Fock": -6.3, "MP2": -6.5, "CCSD(T)": -6.4}, {"member": "C", "r²SCAN": -8.0, "LDA": -8.4, "PBE0": -8.0, "ωB97M-V": -8.0, "Hartree–Fock": -7.7, "MP2": -7.9, "CCSD(T)": -7.8}, {"member": "N", "r²SCAN": -8.1, "LDA": -8.6, "PBE0": -8.1, "ωB97M-V": -8.1, "Hartree–Fock": -7.5, "MP2": -8.0, "CCSD(T)": -7.9}, {"member": "O", "r²SCAN": -8.1, "LDA": -8.7, "PBE0": -8.2, "ωB97M-V": -8.1, "Hartree–Fock": -7.5, "MP2": -8.1, "CCSD(T)": -8.0}, {"member": "F", "r²SCAN": -6.7, "LDA": -7.3, "PBE0": -6.8, "ωB97M-V": -6.7, "Hartree–Fock": -6.3, "MP2": -6.6, "CCSD(T)": -6.5}, {"member": "Ne", "r²SCAN": -3.9, "LDA": -4.4, "PBE0": -4.0, "ωB97M-V": -3.9, "Hartree–Fock": -3.7, "MP2": -3.7, "CCSD(T)": -3.7}, {"member": "Na", "r²SCAN": -2.8, "LDA": -3.3, "PBE0": -2.8, "ωB97M-V": -2.7, "Hartree–Fock": -2.6, "MP2": -2.5, "CCSD(T)": -2.5}, {"member": "Mg", "r²SCAN": -2.4, "LDA": -2.7, "PBE0": -2.3, "ωB97M-V": -2.2, "Hartree–Fock": -2.1, "MP2": -1.9, "CCSD(T)": -1.9}, {"member": "Al", "r²SCAN": -3.0, "LDA": -3.4, "PBE0": -3.0, "ωB97M-V": -2.9, "Hartree–Fock": -2.7, "MP2": -2.8, "CCSD(T)": -2.7}, {"member": "Si", "r²SCAN": -3.8, "LDA": -4.2, "PBE0": -3.8, "ωB97M-V": -3.7, "Hartree–Fock": -3.4, "MP2": -3.6, "CCSD(T)": -3.5}, {"member": "P", "r²SCAN": -4.2, "LDA": -4.7, "PBE0": -4.2, "ωB97M-V": -4.2, "Hartree–Fock": -3.7, "MP2": -4.1, "CCSD(T)": -4.0}, {"member": "S", "r²SCAN": -4.8, "LDA": -5.3, "PBE0": -4.8, "ωB97M-V": -4.8, "Hartree–Fock": -4.2, "MP2": -4.9, "CCSD(T)": -4.7}, {"member": "Cl", "r²SCAN": -4.1, "LDA": -4.7, "PBE0": -4.2, "ωB97M-V": -4.1, "Hartree–Fock": -3.6, "MP2": -4.2, "CCSD(T)": -4.0}, {"member": "Ar", "r²SCAN": -2.6, "LDA": -3.1, "PBE0": -2.6, "ωB97M-V": -2.5, "Hartree–Fock": -2.0, "MP2": -2.6, "CCSD(T)": -2.4}, {"member": "K", "r²SCAN": -2.5, "LDA": -3.1, "PBE0": -2.5, "ωB97M-V": -2.4, "Hartree–Fock": -1.7, "MP2": -2.4, "CCSD(T)": -2.3}, {"member": "Ca", "r²SCAN": -3.3, "LDA": -3.7, "PBE0": -3.2, "ωB97M-V": -3.0, "Hartree–Fock": -2.4, "MP2": -2.9, "CCSD(T)": -2.7}, {"member": "Sc", "r²SCAN": -4.2, "LDA": -4.7, "PBE0": -4.1, "ωB97M-V": -3.9, "Hartree–Fock": -3.3, "MP2": -3.9, "CCSD(T)": -3.7}, {"member": "Ti", "r²SCAN": -5.0, "LDA": -5.6, "PBE0": -5.0, "ωB97M-V": -4.8, "Hartree–Fock": -4.1, "MP2": -4.9, "CCSD(T)": -4.6}, {"member": "V", "r²SCAN": -5.5, "LDA": -6.1, "PBE0": -5.5, "ωB97M-V": -5.4, "Hartree–Fock": -4.7, "MP2": -5.6, "CCSD(T)": -5.3}, {"member": "Cr", "r²SCAN": -5.8, "LDA": -6.5, "PBE0": -5.8, "ωB97M-V": -5.8, "Hartree–Fock": -4.8}, {"member": "Mn", "r²SCAN": -6.3, "LDA": -7.0, "PBE0": -6.2, "ωB97M-V": -6.1, "Hartree–Fock": -4.8, "MP2": -6.1, "CCSD(T)": -5.8}, {"member": "Fe", "r²SCAN": -7.0, "LDA": -7.6, "PBE0": -6.9, "ωB97M-V": -6.7, "Hartree–Fock": -5.7, "MP2": -6.8, "CCSD(T)": -6.5}, {"member": "Co", "r²SCAN": -7.3, "LDA": -7.9, "PBE0": -7.2, "ωB97M-V": -7.0, "Hartree–Fock": -6.1, "MP2": -7.2, "CCSD(T)": -6.9}, {"member": "Ni", "r²SCAN": -7.6, "LDA": -8.0, "PBE0": -7.5, "ωB97M-V": -7.4, "Hartree–Fock": -6.5, "MP2": -7.5, "CCSD(T)": -7.3}, {"member": "Cu", "r²SCAN": -7.2, "LDA": -7.5, "PBE0": -7.0, "ωB97M-V": -7.0, "Hartree–Fock": -6.5, "MP2": -7.0, "CCSD(T)": -6.9}, {"member": "Zn", "r²SCAN": -6.4, "LDA": -6.7, "PBE0": -6.3, "ωB97M-V": -6.2, "Hartree–Fock": -5.9, "MP2": -6.3, "CCSD(T)": -6.1}, {"member": "Ga", "r²SCAN": -6.4, "LDA": -6.7, "PBE0": -6.3, "ωB97M-V": -6.2, "Hartree–Fock": -6.0, "MP2": -6.4, "CCSD(T)": -6.2}, {"member": "Ge", "r²SCAN": -6.5, "LDA": -6.8, "PBE0": -6.4, "ωB97M-V": -6.3, "Hartree–Fock": -6.0, "MP2": -6.5, "CCSD(T)": -6.3}, {"member": "As", "r²SCAN": -6.3, "LDA": -6.7, "PBE0": -6.2, "ωB97M-V": -6.2, "Hartree–Fock": -5.7, "MP2": -6.1, "CCSD(T)": -6.0}, {"member": "Se", "r²SCAN": -6.3, "LDA": -6.7, "PBE0": -6.3, "ωB97M-V": -6.2, "Hartree–Fock": -5.8, "MP2": -6.3, "CCSD(T)": -6.1}, {"member": "Br", "r²SCAN": -5.4, "LDA": -5.8, "PBE0": -5.4, "ωB97M-V": -5.3, "Hartree–Fock": -5.0, "MP2": -5.3, "CCSD(T)": -5.2}, {"member": "Kr", "r²SCAN": -3.7, "LDA": -4.2, "PBE0": -3.8, "ωB97M-V": -3.7, "Hartree–Fock": -3.3, "MP2": -3.7, "CCSD(T)": -3.6}, {"member": "Rb", "r²SCAN": -3.3, "LDA": -3.8, "PBE0": -3.3, "ωB97M-V": -3.3, "Hartree–Fock": -2.8, "MP2": -3.3, "CCSD(T)": -3.2}, {"member": "Sr", "r²SCAN": -3.5, "LDA": -3.8, "PBE0": -3.4, "ωB97M-V": -3.3, "Hartree–Fock": -2.9, "MP2": -3.3, "CCSD(T)": -3.2}, {"member": "Y", "r²SCAN": -3.8, "LDA": -4.2, "PBE0": -3.8, "ωB97M-V": -3.7, "Hartree–Fock": -3.3, "MP2": -3.7, "CCSD(T)": -3.5}, {"member": "Zr", "r²SCAN": -4.1, "LDA": -4.6, "PBE0": -4.2, "ωB97M-V": -4.0, "Hartree–Fock": -3.6, "MP2": -4.0, "CCSD(T)": -3.8}, {"member": "Nb", "r²SCAN": -4.3, "LDA": -4.8, "PBE0": -4.3, "ωB97M-V": -4.3, "Hartree–Fock": -3.8, "MP2": -4.4, "CCSD(T)": -4.2}, {"member": "Mo", "r²SCAN": -4.2, "LDA": -4.8, "PBE0": -4.3, "ωB97M-V": -4.3, "Hartree–Fock": -3.6, "MP2": -4.3, "CCSD(T)": -4.1}, {"member": "Tc", "r²SCAN": -4.6, "LDA": -5.2, "PBE0": -4.7, "ωB97M-V": -4.7, "Hartree–Fock": -3.9, "MP2": -4.5, "CCSD(T)": -4.3}, {"member": "Ru", "r²SCAN": -4.5, "LDA": -5.1, "PBE0": -4.6, "ωB97M-V": -4.5, "Hartree–Fock": -3.8, "MP2": -4.4, "CCSD(T)": -4.3}, {"member": "Rh", "r²SCAN": -4.3, "LDA": -4.8, "PBE0": -4.2, "ωB97M-V": -4.1, "Hartree–Fock": -3.6, "MP2": -4.1, "CCSD(T)": -4.0}, {"member": "Pd", "r²SCAN": -3.6, "LDA": -4.0, "PBE0": -3.5, "ωB97M-V": -3.3, "Hartree–Fock": -3.1, "MP2": -3.4, "CCSD(T)": -3.3}, {"member": "Ag", "r²SCAN": -2.8, "LDA": -3.2, "PBE0": -2.7, "ωB97M-V": -2.6, "Hartree–Fock": -2.1, "MP2": -2.6, "CCSD(T)": -2.5}, {"member": "Cd", "r²SCAN": -2.0, "LDA": -2.4, "PBE0": -1.9, "ωB97M-V": -1.8, "Hartree–Fock": -1.4, "MP2": -1.8, "CCSD(T)": -1.7}, {"member": "In", "r²SCAN": -2.1, "LDA": -2.5, "PBE0": -2.1, "ωB97M-V": -1.9, "Hartree–Fock": -1.6, "MP2": -2.1, "CCSD(T)": -1.9}, {"member": "Sn", "r²SCAN": -2.2, "LDA": -2.7, "PBE0": -2.2, "ωB97M-V": -2.1, "Hartree–Fock": -1.6, "MP2": -2.2, "CCSD(T)": -2.1}, {"member": "Sb", "r²SCAN": -2.3, "LDA": -2.8, "PBE0": -2.3, "ωB97M-V": -2.3, "Hartree–Fock": -1.7, "MP2": -2.3, "CCSD(T)": -2.2}, {"member": "Te", "r²SCAN": -2.7, "LDA": -3.2, "PBE0": -2.7, "ωB97M-V": -2.6, "Hartree–Fock": -2.1, "MP2": -2.8, "CCSD(T)": -2.6}, {"member": "I", "r²SCAN": -2.2, "LDA": -2.7, "PBE0": -2.2, "ωB97M-V": -2.1, "Hartree–Fock": -1.7, "MP2": -2.0, "CCSD(T)": -1.9}, {"member": "Xe", "r²SCAN": -1.2, "LDA": -1.7, "PBE0": -1.2, "ωB97M-V": -1.1, "Hartree–Fock": -0.6, "MP2": -1.0, "CCSD(T)": -0.9}, {"member": "Cs", "r²SCAN": -1.3, "LDA": -1.8, "PBE0": -1.3, "ωB97M-V": -1.2, "Hartree–Fock": -0.6, "MP2": -1.1, "CCSD(T)": -1.0}, {"member": "Ba", "r²SCAN": -2.1, "LDA": -2.5, "PBE0": -2.0, "ωB97M-V": -1.8, "Hartree–Fock": -1.2, "MP2": -1.7, "CCSD(T)": -1.5}, {"member": "La", "r²SCAN": -3.1, "LDA": -3.6, "PBE0": -3.0, "ωB97M-V": -2.9, "Hartree–Fock": -1.9, "MP2": -2.8, "CCSD(T)": -2.5}, {"member": "Lu", "r²SCAN": -8.4, "LDA": -8.7, "PBE0": -8.3, "ωB97M-V": -8.2, "Hartree–Fock": -7.9, "MP2": -8.5, "CCSD(T)": -8.2}, {"member": "Hf", "r²SCAN": -8.2, "LDA": -8.5, "PBE0": -8.1, "ωB97M-V": -8.0, "Hartree–Fock": -7.7, "MP2": -8.3, "CCSD(T)": -8.0}, {"member": "Ta", "r²SCAN": -8.0, "LDA": -8.4, "PBE0": -8.0, "ωB97M-V": -7.8, "Hartree–Fock": -7.6, "MP2": -8.1, "CCSD(T)": -7.9}, {"member": "W", "r²SCAN": -7.6, "LDA": -8.1, "PBE0": -7.6, "ωB97M-V": -7.5, "Hartree–Fock": -6.9, "MP2": -7.7, "CCSD(T)": -7.5}, {"member": "Re", "r²SCAN": -7.4, "LDA": -7.9, "PBE0": -7.4, "ωB97M-V": -7.3, "Hartree–Fock": -6.6, "MP2": -7.1, "CCSD(T)": -7.0}, {"member": "Os", "r²SCAN": -7.2, "LDA": -7.8, "PBE0": -7.2, "ωB97M-V": -7.2, "Hartree–Fock": -6.5, "MP2": -7.1, "CCSD(T)": -6.9}, {"member": "Ir", "r²SCAN": -6.8, "LDA": -7.3, "PBE0": -6.7, "ωB97M-V": -6.7, "Hartree–Fock": -6.1, "MP2": -6.6, "CCSD(T)": -6.5}, {"member": "Pt", "r²SCAN": -6.1, "LDA": -6.6, "PBE0": -6.1, "ωB97M-V": -6.0, "Hartree–Fock": -5.3, "MP2": -6.1, "CCSD(T)": -5.9}, {"member": "Au", "r²SCAN": -5.1, "LDA": -5.5, "PBE0": -5.0, "ωB97M-V": -4.9, "Hartree–Fock": -4.3, "MP2": -4.9, "CCSD(T)": -4.7}, {"member": "Hg", "r²SCAN": -3.9, "LDA": -4.3, "PBE0": -3.8, "ωB97M-V": -3.7, "Hartree–Fock": -3.3, "MP2": -3.8, "CCSD(T)": -3.6}, {"member": "Tl", "r²SCAN": -3.7, "LDA": -4.1, "PBE0": -3.7, "ωB97M-V": -3.6, "Hartree–Fock": -3.2, "MP2": -3.7, "CCSD(T)": -3.5}, {"member": "Pb", "r²SCAN": -3.6, "LDA": -4.0, "PBE0": -3.6, "ωB97M-V": -3.5, "Hartree–Fock": -3.0, "MP2": -3.6, "CCSD(T)": -3.4}, {"member": "Bi", "r²SCAN": -3.4, "LDA": -4.0, "PBE0": -3.5, "ωB97M-V": -3.4, "Hartree–Fock": -2.9, "MP2": -3.5, "CCSD(T)": -3.3}], "agreement": {"margin": 0.5, "all methods but Hartree–Fock": {"on_each_member's_sign": {"agree": 70, "disagree": 0}, "on_each_pair's_order": {"agree": 1972, "disagree": 0, "too_close_to_tell": 443}}, "all methods": {"on_each_member's_sign": {"agree": 70, "disagree": 0}, "on_each_pair's_order": {"agree": 1920, "disagree": 1, "too_close_to_tell": 494}}, "LDA against r²SCAN": {"on_each_member's_sign": {"agree": 70, "disagree": 0}, "on_each_pair's_order": {"agree": 2029, "disagree": 0, "too_close_to_tell": 386}, "mean_difference": -0.463, "mean_absolute_difference_as_percent_of_the_mean_size": 9.5, "mean_absolute_difference_in_changes_between_members_as_percent_of_their_mean_size": 5.1}, "PBE0 against r²SCAN": {"on_each_member's_sign": {"agree": 70, "disagree": 0}, "on_each_pair's_order": {"agree": 2039, "disagree": 0, "too_close_to_tell": 376}, "mean_difference": 0.0214, "mean_absolute_difference_as_percent_of_the_mean_size": 1.0, "mean_absolute_difference_in_changes_between_members_as_percent_of_their_mean_size": 3.1}, "ωB97M-V against r²SCAN": {"on_each_member's_sign": {"agree": 70, "disagree": 0}, "on_each_pair's_order": {"agree": 2028, "disagree": 0, "too_close_to_tell": 387}, "mean_difference": 0.11, "mean_absolute_difference_as_percent_of_the_mean_size": 2.4, "mean_absolute_difference_in_changes_between_members_as_percent_of_their_mean_size": 4.7}, "MP2 against r²SCAN": {"on_each_member's_sign": {"agree": 69, "disagree": 0}, "on_each_pair's_order": {"agree": 1944, "disagree": 0, "too_close_to_tell": 402}, "mean_difference": 0.106, "mean_absolute_difference_as_percent_of_the_mean_size": 2.9, "mean_absolute_difference_in_changes_between_members_as_percent_of_their_mean_size": 7.2}, "CCSD(T) against r²SCAN": {"on_each_member's_sign": {"agree": 69, "disagree": 0}, "on_each_pair's_order": {"agree": 1944, "disagree": 0, "too_close_to_tell": 402}, "mean_difference": 0.258, "mean_absolute_difference_as_percent_of_the_mean_size": 5.4, "mean_absolute_difference_in_changes_between_members_as_percent_of_their_mean_size": 6.7}, "Hartree–Fock against r²SCAN": {"on_each_member's_sign": {"agree": 70, "disagree": 0}, "on_each_pair's_order": {"agree": 1965, "disagree": 0, "too_close_to_tell": 450}, "mean_difference": 0.609, "mean_absolute_difference_as_percent_of_the_mean_size": 12.4, "mean_absolute_difference_in_changes_between_members_as_percent_of_their_mean_size": 11.8}}}, {"quantity": "the closest approach at 1000 eV, in Å", "methods_and_checks": [{"for": ["H", "He", "Li", "Be", "B", "C", "N", "O", "F", "Ne", "Na", "Mg", "Al", "Si", "P", "S", "Cl", "Ar", "K", "Ca", "Sc", "Ti", "V", "Cr", "Mn", "Fe", "Co", "Ni", "Cu", "Zn", "Ga", "Ge", "As", "Se", "Br", "Kr", "Rb", "Sr", "Y", "Zr", "Nb", "Mo", "Ru", "Rh", "Pd", "Ag", "Cd", "In", "Sn", "Sb", "Te", "I", "Xe", "Cs", "Ba", "La", "Lu", "Hf", "Ta", "W", "Re", "Os", "Ir", "Pt", "Au", "Hg", "Tl", "Pb", "Bi"], "about": "All-electron calculations in PySCF, spin-unrestricted, with scalar relativity (spin-free X2C), Gaussian nuclei, density fitting and no spin–orbit coupling. The basis is Dyall's uncontracted all-electron triple-zeta one, to which we added even-tempered diffuse functions, and d and f functions in its gaps. It has no counterpoise correction. Of the functionals, r²SCAN is the main one, and only ωB97M-V has a term for dispersion. At each distance r²SCAN searched the spins and the numbers of filled σ, π, δ and φ orbitals, in the like double-zeta basis, with real orbitals and the symmetry C2v. It moved one electron at a time, tried the neighbouring distances' configurations and orbitals, and tried opposite spins on the two atoms. The other methods ranked up to twelve of its configurations within 2 eV of its lowest, in that basis. Its own lowest few and each of theirs were then run in the triple-zeta basis, where each method gives its lowest. They all start from r²SCAN's orbitals, so they can miss a state that it puts higher or lacks, as where Hartree–Fock would part the two spins further, or slide into another of the same symmetry. No solution's stability was tested, so one may be a saddle point, and too high. For each free atom, up to eight within 2 eV were run in every method. A d-block atom was also run from every high-spin filling of its s and d orbitals, and of their hybrids. Under about 100 eV, Hartree–Fock then made a like search of its own for the pair, and gives the lower of its two results. MP2 and CCSD(T) weren't run on that search's states. The turning point of a head-on collision with that energy in the centre-of-mass frame, by interpolating each method's energies. MP2 and CCSD(T) freeze the inner shells of heavy pairs. Hartree–Fock has no correlation, so it's also tallied apart. Pairs of noble gases missed our check against 26 curves of 14 pairs, which were fitted to the scattering of fast beams between 1954 and 1974, and mostly come from one review (Leonas, Sov. Phys. Usp. 15, 266 (1973)). At the middles of those curves, from 0.4 to 78 eV, r²SCAN's closest approach is off by a mean 5.4% (the mark was 5%, the signed mean is +3.7% and the worst 13%), CCSD(T)'s by 5.4% and the ZBL formula's by 9.7%. In its changes between pairs, of a mean 0.61 Å, r²SCAN is off by 21% (the mark was a third), with the right sign in 219 of the 222 over 0.1 Å. Other pairs are unchecked."}, {"for": ["Tc"], "about": "All-electron calculations in PySCF, spin-unrestricted, with scalar relativity (spin-free X2C), Gaussian nuclei, density fitting and no spin–orbit coupling. The basis is Dyall's uncontracted all-electron triple-zeta one, to which we added even-tempered diffuse functions, and d and f functions in its gaps. It has no counterpoise correction. Of the functionals, r²SCAN is the main one, and only ωB97M-V has a term for dispersion. At each distance r²SCAN searched the spins and the numbers of filled σ, π, δ and φ orbitals, in the like double-zeta basis, with real orbitals and the symmetry C2v. It moved one electron at a time, tried the neighbouring distances' configurations and orbitals, and tried opposite spins on the two atoms. The other methods ranked up to twelve of its configurations within 2 eV of its lowest, in that basis. Its own lowest few and each of theirs were then run in the triple-zeta basis, where each method gives its lowest. They all start from r²SCAN's orbitals, so they can miss a state that it puts higher or lacks, as where Hartree–Fock would part the two spins further, or slide into another of the same symmetry. No solution's stability was tested, so one may be a saddle point, and too high. For each free atom, up to eight within 2 eV were run in every method. A d-block atom was also run from every high-spin filling of its s and d orbitals, and of their hybrids. Under about 100 eV, Hartree–Fock then made a like search of its own for the pair, and gives the lower of its two results. MP2 and CCSD(T) weren't run on that search's states. Since r²SCAN doesn't keep Tc's d⁵s², every method, with MP2 and CCSD(T), was also run under about 15 eV from the free atoms' Hartree–Fock orbitals, with Tc in that state and any spins opposed, and gives its lowest result. The turning point of a head-on collision with that energy in the centre-of-mass frame, by interpolating each method's energies. MP2 and CCSD(T) freeze the inner shells of heavy pairs. Hartree–Fock has no correlation, so it's also tallied apart. Pairs of noble gases missed our check against 26 curves of 14 pairs, which were fitted to the scattering of fast beams between 1954 and 1974, and mostly come from one review (Leonas, Sov. Phys. Usp. 15, 266 (1973)). At the middles of those curves, from 0.4 to 78 eV, r²SCAN's closest approach is off by a mean 5.4% (the mark was 5%, the signed mean is +3.7% and the worst 13%), CCSD(T)'s by 5.4% and the ZBL formula's by 9.7%. In its changes between pairs, of a mean 0.61 Å, r²SCAN is off by 21% (the mark was a third), with the right sign in 219 of the 222 over 0.1 Å. Other pairs are unchecked."}], "members": [{"member": "H", "r²SCAN": 0.228, "LDA": 0.228, "PBE0": 0.228, "ωB97M-V": 0.228, "Hartree–Fock": 0.228, "MP2": 0.228, "CCSD(T)": 0.228}, {"member": "He", "r²SCAN": 0.308, "LDA": 0.308, "PBE0": 0.308, "ωB97M-V": 0.308, "Hartree–Fock": 0.308, "MP2": 0.308, "CCSD(T)": 0.308}, {"member": "Li", "r²SCAN": 0.362, "LDA": 0.361, "PBE0": 0.362, "ωB97M-V": 0.362, "Hartree–Fock": 0.362, "MP2": 0.362, "CCSD(T)": 0.362}, {"member": "Be", "r²SCAN": 0.4, "LDA": 0.4, "PBE0": 0.4, "ωB97M-V": 0.4, "Hartree–Fock": 0.401, "MP2": 0.401, "CCSD(T)": 0.401}, {"member": "B", "r²SCAN": 0.431, "LDA": 0.43, "PBE0": 0.431, "ωB97M-V": 0.431, "Hartree–Fock": 0.431, "MP2": 0.431, "CCSD(T)": 0.431}, {"member": "C", "r²SCAN": 0.457, "LDA": 0.456, "PBE0": 0.457, "ωB97M-V": 0.457, "Hartree–Fock": 0.457, "MP2": 0.457, "CCSD(T)": 0.457}, {"member": "N", "r²SCAN": 0.48, "LDA": 0.479, "PBE0": 0.479, "ωB97M-V": 0.48, "Hartree–Fock": 0.48, "MP2": 0.48, "CCSD(T)": 0.48}, {"member": "O", "r²SCAN": 0.498, "LDA": 0.497, "PBE0": 0.498, "ωB97M-V": 0.498, "Hartree–Fock": 0.499, "MP2": 0.498, "CCSD(T)": 0.498}, {"member": "F", "r²SCAN": 0.516, "LDA": 0.515, "PBE0": 0.516, "ωB97M-V": 0.516, "Hartree–Fock": 0.516, "MP2": 0.516, "CCSD(T)": 0.516}, {"member": "Ne", "r²SCAN": 0.534, "LDA": 0.533, "PBE0": 0.533, "ωB97M-V": 0.534, "Hartree–Fock": 0.534, "MP2": 0.534, "CCSD(T)": 0.534}, {"member": "Na", "r²SCAN": 0.548, "LDA": 0.547, "PBE0": 0.548, "ωB97M-V": 0.548, "Hartree–Fock": 0.548, "MP2": 0.548, "CCSD(T)": 0.548}, {"member": "Mg", "r²SCAN": 0.56, "LDA": 0.559, "PBE0": 0.56, "ωB97M-V": 0.561, "Hartree–Fock": 0.561}, {"member": "Al", "r²SCAN": 0.572, "LDA": 0.57, "PBE0": 0.571, "ωB97M-V": 0.572, "Hartree–Fock": 0.572}, {"member": "Si", "r²SCAN": 0.582, "LDA": 0.581, "PBE0": 0.582, "ωB97M-V": 0.582, "Hartree–Fock": 0.583, "MP2": 0.583, "CCSD(T)": 0.583}, {"member": "P", "r²SCAN": 0.594, "LDA": 0.592, "PBE0": 0.594, "ωB97M-V": 0.594, "Hartree–Fock": 0.594, "MP2": 0.594, "CCSD(T)": 0.594}, {"member": "S", "r²SCAN": 0.604, "LDA": 0.603, "PBE0": 0.604, "ωB97M-V": 0.605, "Hartree–Fock": 0.605, "MP2": 0.605, "CCSD(T)": 0.605}, {"member": "Cl", "r²SCAN": 0.615, "LDA": 0.613, "PBE0": 0.615, "ωB97M-V": 0.615, "Hartree–Fock": 0.616, "MP2": 0.615, "CCSD(T)": 0.615}, {"member": "Ar", "r²SCAN": 0.625, "LDA": 0.623, "PBE0": 0.625, "ωB97M-V": 0.625, "Hartree–Fock": 0.626, "MP2": 0.625, "CCSD(T)": 0.625}, {"member": "K", "r²SCAN": 0.632, "LDA": 0.631, "PBE0": 0.632, "ωB97M-V": 0.632, "Hartree–Fock": 0.633, "MP2": 0.633, "CCSD(T)": 0.633}, {"member": "Ca", "r²SCAN": 0.638, "LDA": 0.637, "PBE0": 0.638, "ωB97M-V": 0.638, "Hartree–Fock": 0.639}, {"member": "Sc", "r²SCAN": 0.642, "LDA": 0.641, "PBE0": 0.642, "ωB97M-V": 0.642, "Hartree–Fock": 0.643}, {"member": "Ti", "r²SCAN": 0.646, "LDA": 0.644, "PBE0": 0.645, "ωB97M-V": 0.646, "Hartree–Fock": 0.647}, {"member": "V", "r²SCAN": 0.648, "LDA": 0.647, "PBE0": 0.648, "ωB97M-V": 0.648, "Hartree–Fock": 0.649}, {"member": "Cr", "r²SCAN": 0.651, "LDA": 0.65, "PBE0": 0.651, "ωB97M-V": 0.651, "Hartree–Fock": 0.652}, {"member": "Mn", "r²SCAN": 0.653, "LDA": 0.652, "PBE0": 0.653, "ωB97M-V": 0.653, "Hartree–Fock": 0.654}, {"member": "Fe", "r²SCAN": 0.655, "LDA": 0.654, "PBE0": 0.655, "ωB97M-V": 0.655, "Hartree–Fock": 0.656}, {"member": "Co", "r²SCAN": 0.658, "LDA": 0.657, "PBE0": 0.658, "ωB97M-V": 0.658, "Hartree–Fock": 0.658}, {"member": "Ni", "r²SCAN": 0.661, "LDA": 0.66, "PBE0": 0.661, "ωB97M-V": 0.661, "Hartree–Fock": 0.661}, {"member": "Cu", "r²SCAN": 0.666, "LDA": 0.665, "PBE0": 0.666, "ωB97M-V": 0.666, "Hartree–Fock": 0.666}, {"member": "Zn", "r²SCAN": 0.671, "LDA": 0.67, "PBE0": 0.671, "ωB97M-V": 0.671, "Hartree–Fock": 0.671}, {"member": "Ga", "r²SCAN": 0.677, "LDA": 0.676, "PBE0": 0.677, "ωB97M-V": 0.677, "Hartree–Fock": 0.677}, {"member": "Ge", "r²SCAN": 0.683, "LDA": 0.682, "PBE0": 0.683, "ωB97M-V": 0.683, "Hartree–Fock": 0.683}, {"member": "As", "r²SCAN": 0.69, "LDA": 0.689, "PBE0": 0.69, "ωB97M-V": 0.69, "Hartree–Fock": 0.69, "MP2": 0.69, "CCSD(T)": 0.69}, {"member": "Se", "r²SCAN": 0.697, "LDA": 0.696, "PBE0": 0.697, "ωB97M-V": 0.697, "Hartree–Fock": 0.698, "MP2": 0.698, "CCSD(T)": 0.698}, {"member": "Br", "r²SCAN": 0.705, "LDA": 0.704, "PBE0": 0.705, "ωB97M-V": 0.705, "Hartree–Fock": 0.706, "MP2": 0.705, "CCSD(T)": 0.705}, {"member": "Kr", "r²SCAN": 0.713, "LDA": 0.712, "PBE0": 0.713, "ωB97M-V": 0.713, "Hartree–Fock": 0.714, "MP2": 0.713, "CCSD(T)": 0.713}, {"member": "Rb", "r²SCAN": 0.719, "LDA": 0.718, "PBE0": 0.719, "ωB97M-V": 0.719, "Hartree–Fock": 0.72, "MP2": 0.719, "CCSD(T)": 0.719}, {"member": "Sr", "r²SCAN": 0.724, "LDA": 0.723, "PBE0": 0.724, "ωB97M-V": 0.724, "Hartree–Fock": 0.725, "MP2": 0.724, "CCSD(T)": 0.725}, {"member": "Y", "r²SCAN": 0.728, "LDA": 0.727, "PBE0": 0.728, "ωB97M-V": 0.728, "Hartree–Fock": 0.729}, {"member": "Zr", "r²SCAN": 0.732, "LDA": 0.73, "PBE0": 0.732, "ωB97M-V": 0.732, "Hartree–Fock": 0.733}, {"member": "Nb", "r²SCAN": 0.735, "LDA": 0.734, "PBE0": 0.735, "ωB97M-V": 0.735, "Hartree–Fock": 0.736}, {"member": "Mo", "r²SCAN": 0.738, "LDA": 0.737, "PBE0": 0.738, "ωB97M-V": 0.738, "Hartree–Fock": 0.739}, {"member": "Tc", "r²SCAN": 0.741, "LDA": 0.739, "PBE0": 0.74, "ωB97M-V": 0.741, "Hartree–Fock": 0.742}, {"member": "Ru", "r²SCAN": 0.743, "LDA": 0.742, "PBE0": 0.743, "ωB97M-V": 0.743, "Hartree–Fock": 0.744}, {"member": "Rh", "r²SCAN": 0.746, "LDA": 0.744, "PBE0": 0.746, "ωB97M-V": 0.746, "Hartree–Fock": 0.747}, {"member": "Pd", "r²SCAN": 0.75, "LDA": 0.748, "PBE0": 0.749, "ωB97M-V": 0.75, "Hartree–Fock": 0.75}, {"member": "Ag", "r²SCAN": 0.755, "LDA": 0.753, "PBE0": 0.754, "ωB97M-V": 0.755, "Hartree–Fock": 0.755}, {"member": "Cd", "r²SCAN": 0.76, "LDA": 0.758, "PBE0": 0.759, "ωB97M-V": 0.76, "Hartree–Fock": 0.761}, {"member": "In", "r²SCAN": 0.764, "LDA": 0.762, "PBE0": 0.764, "ωB97M-V": 0.764, "Hartree–Fock": 0.766}, {"member": "Sn", "r²SCAN": 0.768, "LDA": 0.766, "PBE0": 0.768, "ωB97M-V": 0.768, "Hartree–Fock": 0.77}, {"member": "Sb", "r²SCAN": 0.772, "LDA": 0.77, "PBE0": 0.772, "ωB97M-V": 0.772, "Hartree–Fock": 0.774}, {"member": "Te", "r²SCAN": 0.776, "LDA": 0.774, "PBE0": 0.776, "ωB97M-V": 0.777, "Hartree–Fock": 0.779}, {"member": "I", "r²SCAN": 0.78, "LDA": 0.778, "PBE0": 0.78, "ωB97M-V": 0.78, "Hartree–Fock": 0.783, "MP2": 0.782, "CCSD(T)": 0.782}, {"member": "Xe", "r²SCAN": 0.784, "LDA": 0.782, "PBE0": 0.784, "ωB97M-V": 0.784, "Hartree–Fock": 0.787, "MP2": 0.785, "CCSD(T)": 0.786}, {"member": "Cs", "r²SCAN": 0.785, "LDA": 0.783, "PBE0": 0.785, "ωB97M-V": 0.786, "Hartree–Fock": 0.789, "MP2": 0.787, "CCSD(T)": 0.787}, {"member": "Ba", "r²SCAN": 0.785, "LDA": 0.783, "PBE0": 0.785, "ωB97M-V": 0.786, "Hartree–Fock": 0.789, "MP2": 0.787, "CCSD(T)": 0.787}, {"member": "La", "r²SCAN": 0.784, "LDA": 0.781, "PBE0": 0.784, "ωB97M-V": 0.784, "Hartree–Fock": 0.787, "MP2": 0.785, "CCSD(T)": 0.786}, {"member": "Lu", "r²SCAN": 0.769, "LDA": 0.768, "PBE0": 0.769, "ωB97M-V": 0.769, "Hartree–Fock": 0.769}, {"member": "Hf", "r²SCAN": 0.772, "LDA": 0.771, "PBE0": 0.772, "ωB97M-V": 0.772, "Hartree–Fock": 0.772}, {"member": "Ta", "r²SCAN": 0.775, "LDA": 0.774, "PBE0": 0.775, "ωB97M-V": 0.775, "Hartree–Fock": 0.775}, {"member": "W", "r²SCAN": 0.778, "LDA": 0.777, "PBE0": 0.778, "ωB97M-V": 0.778, "Hartree–Fock": 0.779}, {"member": "Re", "r²SCAN": 0.781, "LDA": 0.78, "PBE0": 0.781, "ωB97M-V": 0.782, "Hartree–Fock": 0.782}, {"member": "Os", "r²SCAN": 0.785, "LDA": 0.783, "PBE0": 0.784, "ωB97M-V": 0.785, "Hartree–Fock": 0.785}, {"member": "Ir", "r²SCAN": 0.788, "LDA": 0.787, "PBE0": 0.788, "ωB97M-V": 0.788, "Hartree–Fock": 0.789}, {"member": "Pt", "r²SCAN": 0.792, "LDA": 0.791, "PBE0": 0.792, "ωB97M-V": 0.792, "Hartree–Fock": 0.793}, {"member": "Au", "r²SCAN": 0.798, "LDA": 0.797, "PBE0": 0.798, "ωB97M-V": 0.798, "Hartree–Fock": 0.799}, {"member": "Hg", "r²SCAN": 0.804, "LDA": 0.803, "PBE0": 0.804, "ωB97M-V": 0.804, "Hartree–Fock": 0.805}, {"member": "Tl", "r²SCAN": 0.809, "LDA": 0.808, "PBE0": 0.809, "ωB97M-V": 0.809, "Hartree–Fock": 0.81}, {"member": "Pb", "r²SCAN": 0.814, "LDA": 0.812, "PBE0": 0.813, "ωB97M-V": 0.814, "Hartree–Fock": 0.815}, {"member": "Bi", "r²SCAN": 0.819, "LDA": 0.817, "PBE0": 0.819, "ωB97M-V": 0.819, "Hartree–Fock": 0.82}], "agreement": {"margin": 0.005, "all methods but Hartree–Fock": {"on_each_member's_sign": {"agree": 70, "disagree": 0}, "on_each_pair's_order": {"agree": 2334, "disagree": 0, "too_close_to_tell": 81}}, "all methods": {"on_each_member's_sign": {"agree": 70, "disagree": 0}, "on_each_pair's_order": {"agree": 2329, "disagree": 0, "too_close_to_tell": 86}}, "LDA against r²SCAN": {"on_each_member's_sign": {"agree": 70, "disagree": 0}, "on_each_pair's_order": {"agree": 2334, "disagree": 0, "too_close_to_tell": 81}, "mean_difference": -0.0013, "mean_absolute_difference_as_percent_of_the_mean_size": 0.2, "mean_absolute_difference_in_changes_between_members_as_percent_of_their_mean_size": 0.4}, "PBE0 against r²SCAN": {"on_each_member's_sign": {"agree": 70, "disagree": 0}, "on_each_pair's_order": {"agree": 2336, "disagree": 0, "too_close_to_tell": 79}, "mean_difference": -0.000143, "mean_absolute_difference_as_percent_of_the_mean_size": 0.0, "mean_absolute_difference_in_changes_between_members_as_percent_of_their_mean_size": 0.2}, "ωB97M-V against r²SCAN": {"on_each_member's_sign": {"agree": 70, "disagree": 0}, "on_each_pair's_order": {"agree": 2337, "disagree": 0, "too_close_to_tell": 78}, "mean_difference": 8.57e-05, "mean_absolute_difference_as_percent_of_the_mean_size": 0.0, "mean_absolute_difference_in_changes_between_members_as_percent_of_their_mean_size": 0.1}, "MP2 against r²SCAN": {"on_each_member's_sign": {"agree": 28, "disagree": 0}, "on_each_pair's_order": {"agree": 367, "disagree": 0, "too_close_to_tell": 11}, "mean_difference": 0.000464, "mean_absolute_difference_as_percent_of_the_mean_size": 0.1, "mean_absolute_difference_in_changes_between_members_as_percent_of_their_mean_size": 0.4}, "CCSD(T) against r²SCAN": {"on_each_member's_sign": {"agree": 28, "disagree": 0}, "on_each_pair's_order": {"agree": 367, "disagree": 0, "too_close_to_tell": 11}, "mean_difference": 0.000571, "mean_absolute_difference_as_percent_of_the_mean_size": 0.1, "mean_absolute_difference_in_changes_between_members_as_percent_of_their_mean_size": 0.4}, "Hartree–Fock against r²SCAN": {"on_each_member's_sign": {"agree": 70, "disagree": 0}, "on_each_pair's_order": {"agree": 2332, "disagree": 0, "too_close_to_tell": 83}, "mean_difference": 0.0009, "mean_absolute_difference_as_percent_of_the_mean_size": 0.1, "mean_absolute_difference_in_changes_between_members_as_percent_of_their_mean_size": 0.7}}}]}